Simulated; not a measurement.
{"material": "Ni₃Sn₂ with Pd on 5 of 12 Ni sites", "family": "alloyed compounds of solder joints and wire bonds", "design": {"compound": "Ni3Sn2", "pad_additive": "Pd", "pad_percent": 40, "solder_additive": "none", "solder_percent": 50}, "formula": "Ni7Pd5Sn8", "started_from": "a structure of the plain compound from a list of calculated crystals, which a learned potential may have relaxed", "space_group_of_that_start": "Pnma", "method": "r²SCAN, at 0 K, with the cell and atoms relaxed and without spin–orbit coupling", "check_against_measurements": {"summary": "For plain compounds the change of volume passed its check against diffraction, where differences between two missed by 1.6 percentage points (root mean square, 106 crystals), or 2.1 for those of Fe and Co (19). So did an additive's effect on it in alloys without Fe or Co, missing by 0.8 in 10 series. The heat was compared with calorimetry on 52 crystals, and on 11 additions, whose effects it missed by 3.7 kJ for each mole of atoms, against a bar of 2.5, and the energy above rivals is unchecked.", "properties": {"change of volume": {"bar": "missed, with an error in an additive's effect of 1.01 percentage points in alloys with Fe or Co, the only ones that missed, against a bar of 1 and 1.7 for predicting no change", "least_change_taken_as_resolved": "2.2 percentage points"}, "heat of reaction": {"bar": "missed, with an error in a change of 11 kJ for each mole of atoms, against a bar of 8 and 27 for predicting no change", "least_change_taken_as_resolved": "11.1 kJ/mol of atoms"}}}, "warnings": "The compound is in the lowest of the ordered structures that were tried, which isn't always the one that is known, and it may form only when hot or under pressure. Most measured compounds of Cu, Ni, Fe and Co give out more heat than is calculated, so a positive heat needn't mean that one doesn't form. The rivals are the elements and a list of binary compounds, calculated in the same way, with no solid solutions or ternary compounds. Phonons aren't tested.", "volume_change_on_forming_from_the_solid_elements_percent": -11.7, "heat_of_formation_kJ_per_mole_of_atoms": -37.09, "energy_above_its_rivals_kJ_per_mole_of_atoms": 1.06, "rivals_lowest_mixture_by_shares_of_the_atoms": {"Ni3Sn2": 0.583, "Pd2Sn": 0.25, "PdSn": 0.167}, "largest_move_of_an_atom_on_relaxing_angstrom": 0.14, "largest_strain_of_the_cells_shape_percent": 1.0, "passes_the_test_of_stability": true, "test_of_stability": "On relaxing, no atom moves by over 0.6 Å and the cell's shape strains by at most 12%. The crystal also lies at most 5 kJ for each mole of atoms above its rivals, or, if the compound without additives already lies above its own rivals, at most 5 kJ more than that.", "volume_cubic_angstrom_per_atom": 16.28, "density_g_per_cm3": 9.653, "structure_before_relaxing": {"cell_angstrom": [[5.3234, 0.0, 0.0], [0.0, 7.3155, 0.0], [0.0, 0.0, 8.3661]], "symbols": ["Ni", "Ni", "Ni", "Pd", "Ni", "Pd", "Ni", "Pd", "Pd", "Ni", "Pd", "Ni", "Sn", "Sn", "Sn", "Sn", "Sn", "Sn", "Sn", "Sn"], "fractional_positions": [[0.25, 0.59195, 0.12693], [0.75, 0.40805, 0.87307], [0.0042, 0.26385, 0.12473], [0.5042, 0.73615, 0.87527], [0.9958, 0.23615, 0.62473], [0.5042, 0.23615, 0.62473], [0.9958, 0.73615, 0.87527], [0.4958, 0.26385, 0.12473], [0.0042, 0.76385, 0.37527], [0.25, 0.09195, 0.37307], [0.4958, 0.76385, 0.37527], [0.75, 0.90805, 0.62693], [0.25, 0.93929, 0.09657], [0.25, 0.40361, 0.8592], [0.75, 0.59639, 0.1408], [0.75, 0.09639, 0.3592], [0.25, 0.90361, 0.6408], [0.25, 0.43929, 0.40343], [0.75, 0.06071, 0.90343], [0.75, 0.56071, 0.59657]]}, "structure_after_relaxing": {"cell_angstrom": [[5.373, -0.0033, -0.0071], [-0.0046, 7.285, 0.0168], [-0.0112, 0.0192, 8.3183]], "symbols": ["Ni", "Ni", "Ni", "Pd", "Ni", "Pd", "Ni", "Pd", "Pd", "Ni", "Pd", "Ni", "Sn", "Sn", "Sn", "Sn", "Sn", "Sn", "Sn", "Sn"], "fractional_positions": [[0.24455, 0.58958, 0.12498], [0.75904, 0.40366, 0.87189], [0.00353, 0.26155, 0.12562], [0.5016, 0.74135, 0.87576], [0.99737, 0.24059, 0.62346], [0.50111, 0.24397, 0.62492], [0.99777, 0.73612, 0.87492], [0.49821, 0.25519, 0.12056], [-0.00125, 0.76425, 0.37187], [0.24731, 0.09288, 0.37032], [0.4972, 0.75539, 0.37954], [0.75479, 0.9117, 0.63162], [0.23313, 0.93493, 0.0994], [0.24028, 0.40714, 0.86285], [0.75255, 0.58724, 0.1319], [0.75605, 0.10119, 0.36643], [0.24262, 0.91367, 0.64026], [0.23272, 0.43067, 0.39495], [0.77595, 0.06276, 0.90017], [0.76548, 0.56618, 0.60856]]}, "additives_sites": "One ordered arrangement, the lowest that the learned potential PET-MAD found on relaxing candidates. It also gave the starting volume.", "unused_percentage": "Where the design's additive is \"none\", nothing is added, and the percentage beside it has no effect.", "run_times": ["search of arrangements with the learned potential PET-MAD (20 atoms): 78 s on 16 vCPUs (Intel Xeon).", "r²SCAN relaxation of the cell, 2 runs (20 atoms): 2,320 to 3,598 s each on 16 vCPUs (Intel Xeon).", "r²SCAN bands in the DFT code (20 atoms): 206 s on 16 vCPUs (AMD EPYC)."]}